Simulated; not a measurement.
{"formula": "Ba3Pd2Sn2", "space_group": "Pbcm", "property": "Bader charges", "method": {"name": "r²SCAN, with Bader's analysis of the density", "program": "our DFT code", "known_error": "In our tests on over 100 crystals, our DFT code's and VASP's mean charges of an element differed by 0.01 e in the median, and by about 0.3 e at most, in perchlorates, where our DFT code's match a calculation with all the electrons."}, "notes": ["Sites are numbered by element in the order of the structure's list, and are given only where an element's atoms differ by 0.05 e or more.", "A Bader charge is not an oxidation state: in a salt it's usually smaller, and in an alloy it also counts how the atoms share the space.", "Our own script averages the atoms' charges, and gives any maximum of the density on a bond between two like atoms of a non-metal or metalloid to those atoms.", "Electrons between the atoms, as in an electride, count as an atom's unless the density has a maximum there.", "The values leave out spin–orbit coupling."], "structure": {"cell": {"a": 6.472, "b": 9.208, "c": 14.597}, "sites": [["Ba", "4d", 0.1679, 0.2426, 0.25], ["Ba", "8e", 0.3524, 0.6051, 0.5962], ["Pd", "8e", 0.1068, 0.532, 0.0859], ["Sn", "4c", 0.1272, 0.25, 0], ["Sn", "4d", 0.3158, 0.5963, 0.25]], "relaxed_in": "r²SCAN", "starting_structure": "a calculated one from the Alexandria database"}, "values": {"mean_charges_e": {"Ba": 1.16, "Pd": -0.9, "Sn": -0.84}, "charges_of_unlike_sites_e": {"Sn1": -0.55, "Sn2": -1.13}, "mean_basin_volumes_Å3": {"Ba": 29.5, "Pd": 27.2, "Sn": 37.3}}, "ground_state": {"method": "r²SCAN", "program": "our DFT code", "energy_above_hull_meV_per_atom": 20, "magnetic_order": "none"}, "run_times": {"this_property": ["Our DFT code, r²SCAN single point with Bader charges (28 atoms, 120 k-points): 76 s on 16 vCPUs (Intel Xeon)."]}}